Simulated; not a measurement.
{"formula": "Tl3Cu4USe6", "space_group": "P2_1/c", "property": "orbital make-up of the electronic states", "method": {"name": "r²SCAN, with Löwdin's projections of the states", "program": "our DFT code", "known_error": "In our tests on 61 crystals, our DFT code and VASP agreed within 0.05 eV on a centre and 1 point on a share nine times in ten, but another choice of orbitals often changes a share by 10 to 60% of itself, and typically moves a centre by 0.1 eV, or by 0.3 for an early metal's d and 0.7 for a metal's p."}, "notes": ["Our DFT code projects the states on free atoms' orbitals, made orthogonal by Löwdin's method, and our own script averages over energy, so counts and shares are approximate.", "The remaining notes are on the crystal's structure and ground state.", "A partly filled 5f shell has several states in r²SCAN, and a calculation can end in one that is up to 0.1 eV per atom above the lowest, with another gap and another ranking of the magnetic orders.", "The ground state's moments on uranium are the spins alone, without the orbital moments that spin–orbit coupling brings. The real moments on uranium, and their order, may be quite different, or they may vanish.", "r²SCAN puts the filled 5f levels of uranium too high and the empty ones too low, so the real gap may be much wider than r²SCAN's.", "r²SCAN can choose the wrong magnetic order, or give one to a crystal that really has none."], "caution": "The crystal's structure or ground state is in some doubt; see the notes after the results.", "values": {"filled_shells": null, "shares_of_the_band_edges_percent": null}, "structure": {"cell": {"a": 15.405, "b": 11.455, "c": 7.663, "beta": 94.29}, "sites": [["Tl", "4e", 0.2074, 0.1069, 0.6455], ["Tl", "4e", 0.2515, 0.7161, 0.053], ["Tl", "4e", 0.2897, 0.0903, 0.1096], ["Cu", "4e", 0.015, 0.5943, 0.0901], ["Cu", "4e", 0.0205, 0.7273, 0.815], ["Cu", "4e", 0.4922, 0.5986, 0.5825], ["Cu", "4e", 0.4932, 0.7249, 0.3036], ["U", "2a", 0, 0, 0], ["U", "2d", 0.5, 0, 0.5], ["Se", "4e", 0.077, 0.217, 0.9551], ["Se", "4e", 0.0971, 0.5413, 0.8262], ["Se", "4e", 0.1282, 0.6096, 0.3293], ["Se", "4e", 0.3789, 0.6194, 0.7854], ["Se", "4e", 0.4061, 0.5476, 0.2975], ["Se", "4e", 0.4118, 0.2127, 0.4386]], "relaxed_in": "r²SCAN", "starting_structure": "a measured one from the Crystallography Open Database"}, "ground_state": {"method": "r²SCAN", "program": "our DFT code", "energy_above_hull_meV_per_atom": 0, "magnetic_order": "antiferromagnetic", "kind_of_order_is_decided_in_this_method": false}, "notes_on_the_results": {"notes": ["A run for this analysis departs from the ground state's: a moment differs by 3.00 μB. So one of the two isn't converged, or they are in different states. For that reason its figures, which follow, don't count as the crystal's values. Filled states per atom, of the shells that this analysis covers, with their centre, and in brackets their mean energies around the 10% and the 90% mark: Tl 6s, 1.9 electrons at −5.17 eV (−6.68 to −2.03); Tl 6p, 1.0 electrons at −4.61 eV (−13.16 to −0.97); Cu 3d, 9.7 electrons at −2.16 eV (−3.64 to −0.87); U 6d, 2.6 electrons at −4.52 eV (−13.32 to −1.11); U 5f, 2.9 electrons at −0.93 eV (−2.69 to −0.45); Se 4p, 4.6 electrons at −3.06 eV (−5.31 to −0.73). Energies are from the valence-band top, and states are counted down to −12 eV, or −17 for Tl 6s, Tl 6p, U 6d and Se 4p. A shell may have gaps between its marks, and a little weight in a distant band can pull either one far out. The d shell of U is wide enough to take in part of its neighbours' states, so its count can be too high. In reality the 5f states of U are much changed by spin–orbit coupling and by correlation, which are left out, so their figures are only a rough guide.", "A run for this analysis departs from the ground state's: a moment differs by 3.00 μB. So one of the two isn't converged, or they are in different states. For that reason its figures, which follow, don't count as the crystal's values. States within 0.3 eV of the valence-band top: 46% Se 4p, 39% Cu 3d, 7% U 5f, 3% Tl 6p, 1% Tl 6s, 1% U 6d and 3% in other orbitals. The highest filled state itself is 57% Se 4p, 35% Cu 3d, 3% U 6d, 2% Tl 6p and 3% in other orbitals. States within 0.3 eV of the conduction-band bottom: 63% U 5f, 21% Se 4p, 6% Tl 6p, 5% Cu 3d, 1% Tl 6s, 1% U 6d and 4% in other orbitals. The lowest empty state itself is 71% U 5f, 15% Se 4p, 5% Tl 6p, 5% Cu 3d, 1% Tl 6s and 4% in other orbitals. The analysis covers only Tl 6s, Tl 6p, Cu 3d, U 6d, U 5f and Se 4p, so any other shell, such as the s of Cu and U, counts among the other orbitals, however large its part. In reality the 5f states of U are much changed by spin–orbit coupling and by correlation, which are left out, so their figures are only a rough guide.", "The remaining notes are on the crystal's structure and ground state.", "The magnetic order is undecided, since a search that included doubled cells couldn't be completed, and an order in one may lie lower.", "The ground state's band edges weren't searched for again with spin–orbit coupling, so its gap with that may be too wide."]}, "run_times": {"this_property": ["Our DFT code, r²SCAN single point with density of states (56 atoms, 36 k-points, 160-point k-mesh for the density of states, spin-polarised): 82 min on 16 vCPUs (Intel Xeon).", "Our DFT code, r²SCAN single point with density of states (56 atoms, 72 k-points, 160-point k-mesh for the density of states, spin-polarised): 69 min on 32 vCPUs (Intel Xeon).", "Together these used 59 vCPU-hours."]}}